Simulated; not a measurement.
{"formula": "NiMnSc2O6", "space_group": "P2_1/c", "property": "orbital make-up of the electronic states", "method": {"name": "r²SCAN+U (U = 2.4 eV on Ni and 1.7 eV on Mn), with Löwdin's projections of the states", "program": "our DFT code", "known_error": "In our tests on eleven compounds of Cr to Ni, VASP's U, which acts on other orbitals than our DFT code's, gave the d states 1 to 9 points more of the valence edge, in one made the lowest empty state another band's, and moved the d states' centre up by up to 0.4 eV and the anion's p down by up to 0.6 in the five where those were compared, while another choice of orbitals often changes a share by 10 to 60% of itself."}, "notes": ["Our DFT code projects the states on free atoms' orbitals, made orthogonal by Löwdin's method, and our own script averages over energy, so counts and shares are approximate.", "A shell's centre is the mean energy of the middle 80% of its filled states, over all its element's atoms, and its marks are the means around their 10% and 90% points. Its count includes its share of the bonds, so a formally empty shell has one too.", "What a shell has below the lowest energy that is counted, as in the 2s bands of N, O and F, is left out, so its count can be short.", "Energies are from the valence-band top, and states are counted down to −12 eV. A shell may have gaps between its marks, so its centre is a mean and needn't be a level. Weight in a distant band can pull a mark far out, and the centre too.", "The U lowers the filled states of the shell that it acts on and raises the empty ones, so these figures depend on its size.", "The shares of the highest filled and the lowest empty state are means over any states that are degenerate with them. Those within 0.3 eV can differ, since a flatter band nearby can outweigh that state.", "The rest of the states lies in shells that aren't named, such as most elements' outer s, or in no orbital, as between the atoms. Most metals' empty p shells aren't projected on, so their neighbours' counts and shares take in part of that weight.", "The d shell of Sc is wide enough to take in part of the neighbours' states, so its weight in the filled states can be too high.", "The remaining notes are on the crystal's structure and ground state.", "In our tests on oxides, the gap in r²SCAN with a U missed measured ones by 0.5 eV on average, and was about as often too wide as too narrow.", "r²SCAN+U can choose the wrong magnetic order, or give one to a crystal that really has none."], "structure": {"cell": {"a": 4.997, "b": 5.346, "c": 8.85, "beta": 123.5}, "sites": [["Ni", "2a", 0, 0, 0], ["Mn", "2d", 0.5, 0, 0.5], ["Sc", "4e", 0.2183, 0.0748, 0.7457], ["O", "4e", 0.1305, 0.1825, 0.436], ["O", "4e", 0.2485, 0.7024, 0.424], ["O", "4e", 0.3997, 0.0597, 0.2608]], "relaxed_in": "r²SCAN+U (U = 2.4 eV on Ni and 1.7 eV on Mn)", "starting_structure": "a calculated one from the Materials Project"}, "values": {"filled_shells": {"Ni 3d": {"electrons_per_atom": 8.2, "centre_eV": -2.77, "lower_mark_eV": -5.4, "upper_mark_eV": -0.8}, "Mn 3d": {"electrons_per_atom": 4.8, "centre_eV": -4.16, "lower_mark_eV": -6.1, "upper_mark_eV": -1.4}, "Sc 3d": {"electrons_per_atom": 1.2, "centre_eV": -3.28, "lower_mark_eV": -5.5, "upper_mark_eV": -1.3}, "O 2p": {"electrons_per_atom": 5.0, "centre_eV": -3.0, "lower_mark_eV": -5.4, "upper_mark_eV": -0.9}}, "shares_within_0.3_eV_of_the_valence_band_top_percent": {"O 2p": 67, "Ni 3d": 22, "Mn 3d": 4, "Sc 3d": 3, "the rest": 3}, "shares_within_0.3_eV_of_the_conduction_band_bottom_percent": {"Mn 3d": 48, "O 2p": 35, "Sc 3d": 8, "Ni 3d": 1, "the rest": 8}, "shares_of_the_highest_filled_state_percent": {"O 2p": 69, "Ni 3d": 27, "Sc 3d": 2, "the rest": 3}, "shares_of_the_lowest_empty_state_percent": {"Mn 3d": 48, "O 2p": 30, "Sc 3d": 11, "Ni 3d": 1, "the rest": 10}, "other_spins_edge_below_the_valence_band_top_eV": 0.51, "other_spins_edge_above_the_conduction_band_bottom_eV": 0.65, "top_and_bottom_have_opposite_spins": false}, "ground_state": {"method": "r²SCAN+U", "program": "our DFT code", "energy_above_hull_meV_per_atom": 22, "magnetic_order": "ferromagnetic"}, "run_times": {"this_property": ["Our DFT code, r²SCAN+U single point with density of states (20 atoms, 100 k-points, 968-point k-mesh for the density of states, spin-polarised): 52 s on 16 vCPUs (AMD EPYC)."]}}